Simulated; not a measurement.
{"formula": "Ba2In2O5", "space_group": "Ima2", "property": "Pockels effect", "method": {"name": "r²SCAN perturbation theory for χ⁽²⁾, the Raman tensors, the Born charges and the vibrations at Γ, in a clamped cell at 0 K and at low optical frequency", "program": "The DFT code, with our own scripts for combining those by Veithen, Gonze and Ghosez's formula", "known_error": "In our tests on three crystals whose gaps in r²SCAN are under 1.5 eV, CdSe's r was 0.9 times the measured one, GaAs's 1.4 times, and CuCl's had the wrong sign."}, "notes": ["r is in Voigt's notation, with x, y and z along a, b and c. Symmetry gives the entries that aren't listed, and all change sign in the inverted crystal.", "Each largest value is over all polarisations of the light and directions of the field. The field's sense, which isn't given, is the one that makes r positive, and its parts' signs follow that.", "A field E changes the refractive index n by −n³rE/2.", "The remaining notes are on the crystal's structure and ground state.", "The gap of an oxide of Zn, Cd, In or tetravalent Sn in r²SCAN is often half the real one."], "caution": "The crystal's structure or ground state is in some doubt; see the notes after the results.", "structure": {"cell": {"a": 16.709, "b": 6.135, "c": 5.983}, "sites": [["Ba", "8c", 0.1089, 0.0152, 0], ["In", "4a", 0, 0, 0.4952], ["In", "4b", 0.25, 0.5632, 0.0263], ["O", "4b", 0.25, 0.6332, 0.3686], ["O", "8c", 0.008, 0.7459, 0.2488], ["O", "8c", 0.1371, 0.0537, 0.4741]], "relaxed_in": "r²SCAN", "starting_structure": "a calculated one from the Materials Project"}, "values": {"largest_r_pm_per_V": 2.57, "largest_n3r_pm_per_V": 21.5, "largest_n3r_over_the_permittivity_along_the_field_pm_per_V": 1.28, "of_the_largest_r": {"light_polarised": "along c", "field": "along c", "electrons_part_pm_per_V": -0.18, "ions_part_pm_per_V": 2.75, "clamped_permittivity_along_the_field": 16.7, "vibrations_that_give_most": [{"frequency_cm-1": 134, "part_pm_per_V": 1.02, "kinetic_energy": "53% on In, 27% on Ba and 20% on O"}, {"frequency_cm-1": 190, "part_pm_per_V": 0.92, "kinetic_energy": "74% on O and 23% on In"}, {"frequency_cm-1": 80, "part_pm_per_V": 0.69, "kinetic_energy": "50% on In, 35% on Ba and 16% on O"}]}, "of_the_largest_n3r": {"light_polarised": "along a", "field": "along c", "refractive_index": 2.094, "r_pm_per_V": 2.34, "electrons_part_pm_per_V": 0.44, "ions_part_pm_per_V": 1.9, "vibrations_that_give_most": [{"frequency_cm-1": 96, "part_pm_per_V": 0.81, "kinetic_energy": "48% on Ba, 41% on In and 11% on O"}, {"frequency_cm-1": 80, "part_pm_per_V": -0.74, "kinetic_energy": "50% on In, 35% on Ba and 16% on O"}]}, "r_pm_per_V": {"r33": -2.57, "r13": 2.34, "r51": 1.35, "r23": 0.73, "r42": 0.48}, "electrons_parts_pm_per_V": {"r33": 0.18, "r13": 0.44, "r51": 0.48, "r23": 0.11, "r42": 0.12}, "ions_parts_pm_per_V": {"r33": -2.75, "r13": 1.9, "r51": 0.88, "r23": 0.61, "r42": 0.36}, "refractive_indices_for_light_polarised": {"along a": 2.094, "along b": 2.017, "along c": 2.011}}, "ground_state": {"method": "r²SCAN", "program": "dft", "energy_above_hull_meV_per_atom": 1, "magnetic_order": "none"}, "notes_on_the_results": {"notes": ["The electrons' response keeps r²SCAN's own gap, which is about 1.4 eV on its k-mesh, though a mesh can miss the band edges. The cell is clamped, as above its acoustic resonances, so the part that a piezoelectric strain adds is left out.", "The ratio of n³r to the clamped permittivity along the field is largest for about the same light and field as n³r.", "The remaining notes are on the crystal's structure and ground state.", "Learned potentials relaxed some other structures of this formula and put them higher, and DFT didn't calculate them, so one may still be lower."]}, "run_times": {"this_property": ["r²SCAN DFPT Raman tensors and χ⁽²⁾ with their ground state (18 atoms, 4×4×4 k-mesh, 288-point k-mesh for the field's response in a reduced basis): 64 min on 16 vCPUs (Intel Xeon).", "r²SCAN DFPT Γ-point phonons, permittivity and Born charges with their ground state (18 atoms, 72 k-points, 256-point k-mesh for the field's response in a reduced basis): 26 min on 16 vCPUs (AMD EPYC).", "Together these used 24 vCPU-hours."]}}